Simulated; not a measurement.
{"formula": "Rb3CrCl6", "space_group": "R-3c", "property": "lattice thermal conductivity", "of": {"temperature_K": 300}, "method": {"name": "the phonons' Boltzmann equation with three-phonon, four-phonon and isotope scattering but none by spins, and wave-like tunnelling between branches, on forces from r²SCAN+U+rVV10", "program": "The DFT code, phono3py 4.13 and FourPhonon 1.3, with our own scripts for the force constants", "known_error": "In our test of r²SCAN near 300 K on 7 crystals with such strongly damped phonons, it was typically a factor of 1.4 from the measured value, and mostly too low. None of those was a metal or a magnet, or held hydrogen."}, "notes": ["The crystal is taken as perfectly ordered, and any mixing of its elements on one kind of site, as in a solid solution, would usually lower the conductivity, and greatly if their masses differ widely.", "The conductivity is a mean over directions, for the perfect lattice as it is at 0 K, whether or not that survives to this temperature.", "The force constants were fitted to the forces in 70 randomly displaced supercells, with Born charges found by perturbation theory with PBEsol+U, on the crystal as relaxed in that, with a U of 2.8 eV on Cr.", "The forces are those of the ferromagnetic state that was calculated, at 0 K. Heat that the spins carry is left out, and so is their scattering of phonons. That scattering would lower the lattice's part, above all where the spins are disordered. In our test at 300 K, MnF₂, MnO and MnTe, and NiO and Fe₂O₃ with a U, came out at 0.7 to 1.4 times their measured conductivities, but Cr₂O₃ at 3.4 times.", "The strongest bonds set the cubic forces' share, which says little of a loosely held atom.", "The carriers' medians are weighted by the heat that each mode carries, and that of the free path needn't be the product of the other two. These medians follow whichever modes still carry the heat, so more scattering can raise them.", "Branches are counted from the lowest at each wavevector.", "The phonons' mesh has 375 wavevectors, and a listed mode's share of the heat is that of all its equivalent wavevectors together. The modes nearest Γ also stand for the longer waves that the mesh misses, so their shares, and those of the lowest frequencies, depend on the mesh.", "Tunnelling between branches is in the conductivity, and is left out of the shares of the heat and of the medians.", "The heat capacity and the diffusivity too are the vibrations' alone.", "Wavevectors q are in the reciprocal axes of the conventional cell.", "The remaining notes are on the crystal's structure and ground state.", "In our tests on five chlorides and bromides, the gap in r²SCAN with a U was up to 1.5 eV too narrow.", "r²SCAN+U+rVV10 can choose the wrong magnetic order, or give one to a crystal that really has none."], "caution": "Some of these results are doubtful; see the notes after them.", "values": {"conductivity_W_per_m_K": 0.73, "conductivity_by_axis_W_per_m_K": {"a": 0.83, "b": 0.83, "c": 0.54}, "isotopically_pure_conductivity_W_per_m_K": 0.74, "conductivity_in_100_nm_grains_W_per_m_K": 0.6, "conductivity_by_axis_within_one_100_nm_grain_W_per_m_K": {"a": 0.7, "b": 0.7, "c": 0.41}, "frequency_below_which_heat_is_carried_in_100_nm_grains_cm-1": {"50%": 28, "90%": 81}, "percent_of_heat_by_the_lowest_three_branches_in_100_nm_grains": 69, "lattice_thermal_diffusivity_mm2_per_s": 0.57, "isochoric_heat_capacity_MJ_per_m3_K": 1.28, "heat_carriers": {"median_free_path_nm": 16, "median_speed_km_per_s": 1.6, "median_lifetime_ps": 9.2, "percent_of_heat_capacity_that_carries_half_the_heat": 0.64}, "frequency_below_which_heat_is_carried_cm-1": {"50%": 24, "90%": 70}, "percent_of_heat_by_frequency_cm-1": {"0 to 10": 7, "10 to 20": 24, "20 to 30": 33, "30 to 40": 9, "40 to 50": 9, "50 to 60": 4, "60 to 70": 3, "70 to 80": 2, "80 to 90": 3, "90 to 100": 1, "over 100": 5}, "percent_of_heat_by_branch": {"1": 26, "2": 22, "3": 27, "4": 7, "5": 2, "6": 1, "7 to 60": 16}, "modes_that_carry_the_most_heat": [{"branch": 3, "at": "q = (1/5, 0, 0)", "equivalent_wavevectors": 6, "frequency_cm-1": 23, "speed_km_per_s": 3.6, "lifetime_ps": 14, "percent_of_heat": 6.9}, {"branch": 1, "at": "q = (1/5, 0, 0)", "equivalent_wavevectors": 6, "frequency_cm-1": 11, "speed_km_per_s": 1.6, "lifetime_ps": 40, "percent_of_heat": 4.0}, {"branch": 2, "at": "q = (1/5, 0, 0)", "equivalent_wavevectors": 6, "frequency_cm-1": 13, "speed_km_per_s": 2.1, "lifetime_ps": 23, "percent_of_heat": 3.9}, {"branch": 3, "at": "q = (0, 0, 1/5)", "equivalent_wavevectors": 2, "frequency_cm-1": 10, "speed_km_per_s": 2.2, "lifetime_ps": 91, "percent_of_heat": 3.8}, {"branch": 3, "at": "q = (0, 1/5, 1/5)", "equivalent_wavevectors": 6, "frequency_cm-1": 27, "speed_km_per_s": 3.4, "lifetime_ps": 10, "percent_of_heat": 3.4}, {"branch": 3, "at": "q = (1/5, 0, 1/5)", "equivalent_wavevectors": 6, "frequency_cm-1": 24, "speed_km_per_s": 3.1, "lifetime_ps": 12, "percent_of_heat": 3.4}, {"branch": 1, "at": "q = (1/5, 0, 1/5)", "equivalent_wavevectors": 6, "frequency_cm-1": 12, "speed_km_per_s": 1.7, "lifetime_ps": 34, "percent_of_heat": 2.8}, {"branch": 1, "at": "q = (0, 1/5, 1/5)", "equivalent_wavevectors": 6, "frequency_cm-1": 11, "speed_km_per_s": 1.5, "lifetime_ps": 38, "percent_of_heat": 2.5}], "heat_capacity_weighted_anharmonic_linewidth_percent_of_frequency": 4.5, "cubic_forces_at_classical_thermal_displacements_percent_of_harmonic": 23, "four_phonon_percent_of_heat_carrying_phonons_scattering": 12, "tunnelling_percent_of_conductivity": 22}, "structure": {"cell": {"a": 12.003, "c": 14.737}, "sites": [["Rb", "18e", 0.3579, 0, 0.25], ["Cr", "6b", 0, 0, 0], ["Cl", "36f", 0.0166, 0.1683, 0.4059]], "relaxed_in": "r²SCAN+U+rVV10 (U = 1 eV on Cr)", "starting_structure": "a guess, made by putting other elements into another crystal's structure, and relaxing or resizing it with learned potentials"}, "ground_state": {"method": "r²SCAN+U+rVV10", "program": "dft", "energy_above_hull_meV_per_atom": 9, "magnetic_order": "ferromagnetic", "kind_of_order_is_decided_in_this_method": false}, "notes_on_the_results": {"notes": ["The conductivity would be 12% higher without four-phonon scattering, and unchanged in the relaxation-time approximation.", "Our own correction for the longest sound waves, which phono3py's mesh samples poorly, gives 12% of the conductivity.", "The grains' walls are taken to scatter every phonon. The conductivity in grains includes 0.16 W/(m K) of tunnelling, which was calculated again with the walls' scattering added to the modes' widths. The values by axis within one grain include tunnelling.", "Tunnelling isn't calculated again for the mean values without four-phonon scattering and with one isotope of each element, but is held at 0.16 W/(m K).", "By the fitted force constants, the lowest optical mode at Γ is 48 cm⁻¹, with 63% of its kinetic energy on Rb and 37% on Cl; and the lowest mode of the waves that double the cell, at q = (1/2, 0, 1/2), is 29 cm⁻¹, with 56% of its kinetic energy on Rb and 36% on Cl. Under 40 cm⁻¹ the fit can be off by tens of cm⁻¹, and can hide a weak instability. A mode can be low because its atoms are heavy, so these shares needn't show which atom is held most loosely.", "At 300 K its phonons are strongly damped. Heat then also shifts their frequencies, which is left out, and can change the value by a third or more.", "A separate calculation of its harmonic spectrum, by frozen waves, found no imaginary mode at its own wavevectors.", "The remaining notes are on the crystal's structure and ground state.", "An estimate puts this formula's other structure higher. It rests on a stored DFT result in the DFT code's r²SCAN+U, shifted by a fit to the scale of the DFT code's r²SCAN+U+rVV10. Only the shift depends on a structure that a learned potential relaxed.", "The magnetic order is undecided, since the lowest states are too close to rank with confidence. The spins lie 7.4 Å or more apart and hardly couple, so they would be paramagnetic at all but the lowest temperatures.", "The gap depends on the order: in r²SCAN+U+rVV10 and on the same k-points, another state, with opposed spins and no net moment, has a gap that is 0.09 eV wider."]}, "run_times": {"this_property": ["Drawing of randomly displaced supercells: 2 s on 4 vCPUs (Intel Xeon).", "r²SCAN+U+rVV10 single point, 74 runs (spin-polarised): from 10 s (60 atoms, 1 k-point) to 1.8 min (100 atoms, 4 k-points) on 16 vCPUs, summing to 48 min.", "PBEsol+U single point (20 atoms, 3×3×3 k-mesh, spin-polarised): 26 s on 4 vCPUs (Intel Xeon).", "PBEsol+U single point (20 atoms, 80 k-points, spin-polarised): 17 s on 16 vCPUs (Intel Xeon).", "PBEsol+U relaxation (20 atoms, 3×3×3 k-mesh, spin-polarised, 6 steps): 26 s on 16 vCPUs (Intel Xeon).", "PBEsol+U single point with band energies, 2 runs (20 atoms, 80 k-points, spin-polarised): 18 s (bands at 10 k-points) and 47 s (bands at 27 k-points) on 16 vCPUs (Intel Xeon).", "PBEsol+U DFPT permittivity and Born charges with their ground state (20 atoms, 32 k-points, further k-points of its own for the field's response, spin-polarised): 1.8 min on 16 vCPUs (Intel Xeon).", "phono3py and FourPhonon, phonon Boltzmann transport with three-phonon scattering and randomly sampled four-phonon processes, after a fit of force constants to given forces (20 atoms, 375 three-phonon q-points): 4.7 min on 16 vCPUs (Intel Xeon).", "Together these used 15 vCPU-hours."]}}